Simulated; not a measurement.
{"title": "HF replacing CH₃ on (*N)₂(*NH)Si(CH₃), on β-Si₃N₄(0001) with 6.0 NH₂ and 6.0 NH per nm²", "sort": "exchange of an end group", "process": "chemical etching, by neutral molecules or atoms in a vacuum, with no ions, light or solvent", "equation": "(*N)₂(*NH)Si(CH₃) + HF(g) → (*N)₂(*NH)SiF + CH₄(g)", "notation": "A star marks an atom that is bound to the rest of the solid, a dot a dangling bond, and (g) one molecule or atom in the gas.", "surface": "β-Si₃N₄(0001) with 6.0 NH₂ and 6.0 NH per nm². On the reacting Si atom, CH₃ took the place of NH₂.", "molecules": ["HF, hydrogen fluoride"], "series": [{"series": "A molecule breaks one of a surface atom's bonds (the proton's relay: none; the surface: β-Si₃N₄(0001) with 6.0 NH₂ and 6.0 NH per nm²; the site: 1; the bond: to CH₃; the atom's end groups: (CH₃); the atom's bonds to the solid: 3)", "what_changes": "the etchant", "here": "HF"}, {"series": "A molecule breaks one of a surface atom's bonds (the etchant: HF; the surface: β-Si₃N₄(0001) with 6.0 NH₂ and 6.0 NH per nm²; the site: 1; the bond: to CH₃; the atom's end groups: (CH₃); the atom's bonds to the solid: 3)", "what_changes": "the proton's relay", "here": "none"}, {"series": "A molecule breaks one of a surface atom's bonds (the etchant: HF; the proton's relay: none; the surface: β-Si₃N₄(0001) with 6.0 NH₂ and 6.0 NH per nm²; the site: 1; the atom's bonds to the solid: 3; the kind of bond: an end group's)", "what_changes": "the atom's end groups", "here": "(CH₃), bond to CH₃"}, {"series": "A molecule breaks one of a surface atom's bonds (the etchant: HF; the proton's relay: none; the atom's end groups: (CH₃); the atom's bonds to the solid: 3; the kind of bond: an end group's)", "what_changes": "the surface and its site", "here": "β-Si₃N₄(0001) with 6.0 NH₂ and 6.0 NH per nm²; site 1; (*N)₂(*NH)Si(CH₃); bond to CH₃"}], "method": {"slab": "The slab was cut from the bulk crystal, with five atomic planes. Its lowest layers are held at the bulk's places, and their cut bonds are capped with H. Its top was annealed with the learned potential PET-MAD-S 1.6, and r²SCAN+rVV10 then chose among several forms. For this record DFT relaxed all but the 60 held atoms of the slab's 160 (Si₄₅CH₄₆N₆₈), in a periodic cell of 13.16 by 13.16 Å at 120° (1.50 nm²) that is 25 Å high. The cell's sides and the held atoms' places were set beforehand, with our DFT code, another plane-wave PAW code.", "dft": "Plane-wave PAW DFT in VASP 6.6.1, with a cutoff of 500 eV, the Γ point alone, Gaussian smearing of 0.01 eV and a dipole correction. Each gas is one molecule in a box, at the same cutoff. The PAW datasets are VASP's C_GW_new, F_GW_new, H_GW, N_GW_new and Si, whose projectors are applied in real space on slabs. Structures were converged on r²SCAN+rVV10's own forces, to 0.03 eV/Å unless a doubt says otherwise, by our optimiser, in which a learned potential only chooses the next point. Each energy is then a single point from a fresh start, with its total moment held at a whole number. Where a closed shell on a slab had orbitals that polarise easily, or a narrow gap, a start with opposed moments was tried too, and a triplet if that won, if the gap was narrow or, in r²SCAN+rVV10, if one atom had filled and empty levels close together. A molecule with a small gap was tried at other total moments. Other methods began from r²SCAN+rVV10's moments, and on a slab kept an open shell's total. The lowest state is given, and that search can miss a lower one. The values in HSE06-D3(BJ), rev-vdW-DF2 and RPBE are such single points on r²SCAN+rVV10's structures, and not those methods' own minima or saddles. RPBE has no dispersion term, so can put a state that dispersion binds, as it does a large adsorbed molecule, far too high. Short launches in RPBE start each run, seed its spins, and print the charges of r²SCAN+rVV10's orbitals, which they then hold still. Their energies and forces, of which VASP can warn, aren't used. HSE06's exact exchange is on VASP's coarser grid (PRECFOCK = Fast), which by an estimate puts about 1% of such cases off by 0.02 to 0.05 eV, or over 10% of a small value.", "search": "Paths were searched with the potential PET-MAD (PET-MAD-S 1.6, learned from r²SCAN without spin), with D3(BJ) added. From 1 choice of reacting atoms it relaxed 153 poses with the bonds half made, tried to climb from 5 of them to saddles, and drove the bonds from 16 other starts, and found 12 paths, repeats included. 3 of the lowest paths were then tried in DFT. The record gives one that runs downhill from the gas if there is one, and otherwise the lowest, preferring those without side reactions. Each saddle has a negative curvature in DFT, and was followed down on both sides. A lower path, or another reaction altogether, may exist. Any barrier between the gas and the path's start wasn't searched for in DFT. Beside those counts, a second search from 22 new starts, with another learned potential, offered DFT two further paths. The path that is given came from it. The lowest product was also sought by a second search, from new starts. Adsorbed forms were then sought again, by 114 relaxations on PET-MAD, this time also keeping those in which a proton passes to a base. Some began on the nearby NH₂ groups, which was only tried for hydrogen halides. DFT relaxed 1 of the new forms.", "clusters": "A value “on a cluster” is the slab's in HSE06-D3(BJ), plus the named method's less HSE06-D3(BJ)'s on CH10FN3Si, which is cut from each structure around the reacting atoms, with H on its 5 cut bonds. A gas is its own cluster. Those runs are PySCF's, all-electron and scalar-relativistic (X2C), with density fitting and no counterpoise correction. The functionals are in x2c-TZVPPall with added diffuse functions, and the VV10 and rVV10 terms are evaluated on densities that were converged without them. CCSD(T) is on restricted Hartree–Fock orbitals in x2c-TZVPPall, with a frozen core, and without the empty natural orbitals that MP2 and HSE06 hardly fill. MP2 adds those orbitals and the step to x2c-QZVPPall with diffuse functions, without extrapolating. Whatever the cluster leaves out, such as most of a molecule's binding by dispersion, stays the hybrid's. As a test of the cut, the change from r²SCAN+rVV10 to HSE06-D3(BJ) in the barrier differs by 0.01 eV between cluster and slab, or 1% of that value. In six steps of deposition, ωB97M-V's values on a cluster lay a mean 0.07 eV (6%) from its values on the whole slab in our DFT code, mostly binding more, and 0.19 eV (25%) for one adsorption.", "zero_point_terms": "They are harmonic, from the vibrations of 11 atoms at and around the reacting bonds, with all the others held. DFT's are from central differences of 0.03 Å, which soften the turning of an X–H, so that a free H₂'s or HF's reads up to about 200i cm⁻¹. "}, "known_errors": ["Where 17 saddles from the same search were set against experiments, mostly for small molecules on silicon and metals, r²SCAN+rVV10's energy from the gas was off by 0.38 eV on average (70% of their mean size), and too low in 16. Against seven measured activation energies of eliminations from silanes, halodisilanes and germanes in the gas, r²SCAN+rVV10 with zero-point terms was off by 0.18 eV on average (8%), and missed our mark on the changes between like reactions (0.28 eV off, or about 100% of their mean size). On those molecules ωB97M-V (7%) and CCSD(T) (5%) met our marks. The highest step of one atom's removal didn't predict the measured activation energies of eight whole etches of Si and SiO₂, and missed our mark. Three of those, all by halogens or their atoms, had a stage for which no path to a stable product was found, and the other five were off by 0.8 eV on average (about 80%). These checks, and any counts of repeated searches, are from calculations in our DFT code, another code. The quickest 26 of 28 steps that were searched afresh in both codes had the same sort of outcome, though in one a search found only a part of the path. Their r²SCAN+rVV10 barriers and other energies differed by a mean 0.018 eV (under 2%), and by at most 0.05 eV but for two reaction energies (0.13 and 0.28 eV), whose searches probably found different products. The other 2 weren't compared.", "In a random 44 steps with a whole barrier, a harder search from another seed moved that by a mean 0.04 eV (3%), and lowered no highest saddle by over 0.05 eV, but in two it found only a barrier 0.3 or 0.5 eV (5 or 48%) higher. Of eight with a partial or stray path, it lowered one by 1.05 eV (75% of those barriers' mean). Of 11 with no barrier, it gave a saddle in one. ", "Energies are electronic ones, extrapolated to no smearing, with no zero-point, thermal or entropy terms and no spin–orbit coupling. They hold for this slab and coverage, and the slab's size wasn't varied for this case.", "A lower adsorbed form may still lie nearby. "], "doubts": ["The crystal's own narrow channels run straight through the slab, to its held back.", "Some of these results are doubtful; see the notes after them."], "reacting_bonds": {"mechanism_searched": "The reacting Si atom gains F, and the C atom from which it parts gains H.", "site_and_mechanism": "directly", "bonds_to_form": ["Si85–F161", "C157–H162"], "bonds_to_break": ["F161–H162", "Si85–C157"]}, "outcome": "Two saddles were found on the path.", "values": [{"quantity": "barrier", "definition": "The energy of saddle 1 less that of the adsorbed complex. It's the path's largest rise from a minimum to a later saddle. The path itself starts 0.46 eV above the latter, and no barrier between those two was calculated.", "eV": {"r²SCAN+rVV10": 2.09, "CCSD(T) on a cluster": 2.49, "HSE06-D3(BJ)": 2.23, "rev-vdW-DF2": 2.0, "RPBE": 2.19, "ωB97M-V on a cluster": 2.31}, "agreement": "The slab's 3 methods with dispersion span 0.23 eV, or 11% of r²SCAN+rVV10's value.", "zero_point_term_to_add_eV": {"r²SCAN+rVV10": -0.09}}, {"quantity": "saddle's energy from the gas", "definition": "The energy of saddle 1 less that of the reactants apart. It's negative where the saddle lies below the gas's level.", "eV": {"r²SCAN+rVV10": 1.29, "CCSD(T) on a cluster": 1.78, "HSE06-D3(BJ)": 1.51, "rev-vdW-DF2": 1.26, "RPBE": 1.7, "ωB97M-V on a cluster": 1.58}, "agreement": "The slab's 3 methods with dispersion agree on the sign, and span 0.25 eV, or 19% of r²SCAN+rVV10's value. RPBE, without dispersion, has the same sign as r²SCAN+rVV10.", "zero_point_term_to_add_eV": {"r²SCAN+rVV10": -0.03}}, {"quantity": "reverse barrier", "definition": "The energy of saddle 1 less that of the path's end. It's the largest such rise on the way back from the path's end.", "eV": {"r²SCAN+rVV10": 3.29, "CCSD(T) on a cluster": 3.69, "HSE06-D3(BJ)": 3.34, "rev-vdW-DF2": 3.09, "RPBE": 3.54, "ωB97M-V on a cluster": 3.48}, "agreement": "The slab's 3 methods with dispersion span 0.25 eV, or 8% of r²SCAN+rVV10's value.", "zero_point_term_to_add_eV": {"r²SCAN+rVV10": -0.09}}, {"quantity": "adsorption energy", "definition": "The energy of the adsorbed complex less that of the reactants apart. It's negative where the gas binds, before it reacts. Only places near the reacting sites were searched.", "eV": {"r²SCAN+rVV10": -0.8, "CCSD(T) on a cluster": -0.71, "HSE06-D3(BJ)": -0.72, "rev-vdW-DF2": -0.74, "RPBE": -0.5, "ωB97M-V on a cluster": -0.73}, "agreement": "The slab's 3 methods with dispersion agree on the sign, and span 0.08 eV, or 10% of r²SCAN+rVV10's value. RPBE, without dispersion, has the same sign as r²SCAN+rVV10.", "zero_point_term_to_add_eV": {"r²SCAN+rVV10": 0.06}}, {"quantity": "reaction energy", "definition": "The energy of the products apart less that of the reactants apart. It's negative where the step releases energy. The surface after was relaxed from this path's end, and may not be in its lowest form.", "eV": {"r²SCAN+rVV10": -1.86, "CCSD(T) on a cluster": -1.76, "HSE06-D3(BJ)": -1.67, "rev-vdW-DF2": -1.7, "RPBE": -1.92, "ωB97M-V on a cluster": -1.75}, "agreement": "The slab's 3 methods with dispersion agree on the sign, and span 0.19 eV, or 10% of r²SCAN+rVV10's value. RPBE, without dispersion, has the same sign as r²SCAN+rVV10.", "zero_point_term_to_add_eV": {"r²SCAN+rVV10": 0.04}}, {"quantity": "reaction energy before anything leaves", "definition": "The energy of the path's end less that of the reactants apart.", "eV": {"r²SCAN+rVV10": -2.01, "CCSD(T) on a cluster": -1.91, "HSE06-D3(BJ)": -1.83, "rev-vdW-DF2": -1.83, "RPBE": -1.85, "ωB97M-V on a cluster": -1.9}, "agreement": "The slab's 3 methods with dispersion agree on the sign, and span 0.18 eV, or 9% of r²SCAN+rVV10's value. RPBE, without dispersion, has the same sign as r²SCAN+rVV10.", "zero_point_term_to_add_eV": {"r²SCAN+rVV10": 0.06}}, {"quantity": "desorption energy of what leaves", "definition": "The energy of the products apart less that of the path's end. It includes the surface's relaxation afterwards, and no barrier to it was searched for.", "eV": {"r²SCAN+rVV10": 0.15, "CCSD(T) on a cluster": 0.15, "HSE06-D3(BJ)": 0.16, "rev-vdW-DF2": 0.13, "RPBE": -0.08, "ωB97M-V on a cluster": 0.15}, "agreement": "The slab's 3 methods with dispersion agree on the sign, and span 0.03 eV, or 20% of r²SCAN+rVV10's value. RPBE, without dispersion, has the opposite sign to r²SCAN+rVV10.", "zero_point_term_to_add_eV": {"r²SCAN+rVV10": -0.03}}], "rate_constants": {"about": "log₁₀ of rates in s⁻¹ over one saddle at one site, by harmonic transition-state theory. Each takes its method's energies, and r²SCAN+rVV10's quantum vibrations of the atoms that the zero-point terms cover, with those under 50 cm⁻¹ raised to that. The spread is that of the methods with dispersion. It isn't the whole error, since tunnelling, other paths, anharmonic motion and the other atoms' entropy are left out. None is given where a barrier is too low for the theory, or from a molecule that the method binds by under 3kT. They haven't been checked against measurements, and aren't rates of growth or etching.", "tables": [{"of": "From the gas over saddle 1. It's for a free site and an ideal gas at 1 Torr, and holds while adsorbed molecules mostly desorb again. None is given where they would mostly fill the site.", "rates": [{"celsius": 250, "log10_per_second": {"r²SCAN+rVV10": -9.0, "CCSD(T) on a cluster": -13.7, "HSE06-D3(BJ)": -11.1, "rev-vdW-DF2": -8.7, "RPBE": -12.9, "ωB97M-V on a cluster": -11.8}, "spread_in_decades": 5.0}, {"celsius": 600, "log10_per_second": {"r²SCAN+rVV10": -4.0, "CCSD(T) on a cluster": -6.9, "HSE06-D3(BJ)": -5.3, "rev-vdW-DF2": -3.9, "RPBE": -6.4, "ωB97M-V on a cluster": -5.7}, "spread_in_decades": 3.0}]}, {"of": "From the adsorbed complex over saddle 1. The molecule can desorb instead, so this doesn't rank gases by how readily they react.", "rates": [{"celsius": 25, "log10_per_second": {"r²SCAN+rVV10": -21.1, "CCSD(T) on a cluster": -28.0, "HSE06-D3(BJ)": -23.6, "rev-vdW-DF2": -19.6, "RPBE": -22.9, "ωB97M-V on a cluster": -24.9}, "spread_in_decades": 8.4}, {"celsius": 250, "log10_per_second": {"r²SCAN+rVV10": -6.3, "CCSD(T) on a cluster": -10.2, "HSE06-D3(BJ)": -7.7, "rev-vdW-DF2": -5.4, "RPBE": -7.3, "ωB97M-V on a cluster": -8.5}, "spread_in_decades": 4.8}, {"celsius": 600, "log10_per_second": {"r²SCAN+rVV10": 1.6, "CCSD(T) on a cluster": -0.7, "HSE06-D3(BJ)": 0.8, "rev-vdW-DF2": 2.1, "RPBE": 1.0, "ωB97M-V on a cluster": 0.3}, "spread_in_decades": 2.8}]}, {"of": "Backwards from the path's end over saddle 1. The molecule can desorb instead, so this doesn't rank gases by how readily they react.", "rates": [{"celsius": 25, "log10_per_second": {"r²SCAN+rVV10": -43.1, "CCSD(T) on a cluster": -49.8, "HSE06-D3(BJ)": -43.9, "rev-vdW-DF2": -39.6, "RPBE": null, "ωB97M-V on a cluster": -46.2}, "spread_in_decades": 10.2}]}]}, "notes": ["Where two minima follow each other on the path, the saddle between them wasn't located. They can differ in conformation or in bonding.", "A separate search over sites and conformers found no product of this equation alone that lies more than 0.05 eV below this path's."], "states": {"about": "All of these are r²SCAN+rVV10's, unless a key names another method. An atom's number is its place in the cell, and a bonded neighbour is any atom within about 1.3 times the sum of the covalent radii, which at a saddle can be a mere contact. Energies count from the surface before the step, with any arriving gas far away. An imaginary wavenumber is from DFT's curvature along a direction that the optimiser's model gave, so its size is roughly a lower limit. Stiff vibrations are the harmonic ones above 1300 cm⁻¹, of the atoms around the reacting bonds alone. A slab's gap and edges are those of the whole thin slab at its k-points, surface states and underside included, so they aren't the material's own. Where a molecule has no bound empty level, its LUMO is a state of its box. The dipole is the whole cell's, and is positive where its positive end is on top. Bader's charges are from VASP's smooth valence density, in basins that critic2 found, and in tests lay up to 0.23 e from those of our DFT code (about 6% of Si's, and 10% of H's). ", "in_order": [{"state": "the surface before the step", "is": "a minimum", "lengths_Å": {"Si85–C157": 1.87}, "stiff_vibrations_per_cm": [1435, 1448, 2999, 3079, 3115, 3384], "bonded_neighbours_Å": {"Si85": "N99 1.71, N94 1.74, N79 1.74, C157 1.87", "C157": "H158 1.09, H159 1.09, H160 1.10, Si85 1.87"}, "bader_charges_e": {"Si85": 3.02, "C157": -0.63}, "gap_eV": {"r²SCAN+rVV10": 3.74, "HSE06-D3(BJ)": 4.18}, "band_edges_from_the_vacuum_eV": {"r²SCAN+rVV10": {"highest_filled": -4.31, "lowest_empty": -0.57}, "HSE06-D3(BJ)": {"highest_filled": -4.92, "lowest_empty": -0.74}}, "dipole_e_Å": 0.7}, {"state": "the arriving gas", "is": "a molecule of HF", "lengths_Å": {"F161–H162": 0.92}, "stiff_vibrations_per_cm": [4055], "bonded_neighbours_Å": {"F161": "H162 0.92", "H162": "F161 0.92"}, "bader_charges_e": {"F161": -0.77, "H162": 0.77}, "homo_lumo_gap_eV": {"r²SCAN+rVV10": 9.72, "HSE06-D3(BJ)": 10.73}}, {"state": "the adsorbed complex", "is": "a minimum off the path, the lowest that was found with the gas whole, which may lie at another site", "energy_eV": -0.8, "lengths_Å": {"F161–H162": 1.02, "H162–N140": 1.48, "H162–Si89": 2.53}, "stiff_vibrations_per_cm": [1435, 1450, 2183, 3002, 3081, 3116, 3342], "bonded_neighbours_Å": {"Si89": "N101 1.70, N95 1.71, N83 1.73, N140 1.76", "N140": "H146 1.01, H144 1.02, Si89 1.76", "F161": "H162 1.02", "H162": "F161 1.02"}, "bader_charges_e": {"Si89": 3.1, "N140": -1.63, "F161": -0.81, "H162": 0.69, "sum over the atoms from the gas": -0.12}, "gap_eV": {"r²SCAN+rVV10": 3.96, "HSE06-D3(BJ)": 4.49}, "dipole_e_Å": 0.27}, {"state": "the path's start", "is": "a minimum", "energy_eV": -0.34, "lengths_Å": {"Si85–F161": 4.93, "C157–H162": 2.23, "F161–H162": 0.93, "Si85–C157": 1.88}}, {"state": "saddle 1", "is": "a saddle", "energy_eV": 1.29, "lengths_Å": {"Si85–F161": 3.53, "C157–H162": 1.2, "F161–H162": 1.52, "Si85–C157": 2.2}, "angles_deg": {"H162–F161–Si85": 24, "C157–Si85–F161": 47, "F161–H162–C157": 146, "Si85–C157–H162": 76}, "imaginary_wavenumber_per_cm": 394, "bonded_neighbours_Å": {"Si85": "N99 1.68, N94 1.69, N79 1.70, C157 2.20", "C157": "H158 1.09, H160 1.09, H159 1.10, H162 1.20, Si85 2.20", "F161": "none", "H162": "C157 1.20"}, "bader_charges_e": {"Si85": 2.99, "C157": -0.57, "F161": -0.81, "H162": 0.34}, "gap_eV": {"r²SCAN+rVV10": 3.91, "HSE06-D3(BJ)": 4.59}, "dipole_e_Å": 0.33}, {"state": "intermediate 1", "is": "a minimum", "energy_eV": 1.1, "lengths_Å": {"Si85–F161": 4.11, "C157–H162": 1.12, "F161–H162": 2.44, "Si85–C157": 2.7}}, {"state": "intermediate 2", "is": "a minimum", "energy_eV": 1.08, "lengths_Å": {"Si85–F161": 4.1, "C157–H162": 1.1, "F161–H162": 2.19, "Si85–C157": 3.34}}, {"state": "saddle 2", "is": "a saddle", "energy_eV": 1.13, "lengths_Å": {"Si85–F161": 3.48, "C157–H162": 1.09, "F161–H162": 2.16, "Si85–C157": 3.62}, "angles_deg": {"H162–F161–Si85": 64, "C157–Si85–F161": 54, "F161–H162–C157": 161, "Si85–C157–H162": 58}, "bonded_neighbours_Å": {"Si85": "N94 1.66, N79 1.66, N99 1.66", "C157": "H159 1.09, H158 1.09, H160 1.09, H162 1.09", "F161": "none", "H162": "C157 1.09"}, "bader_charges_e": {"Si85": 2.95, "C157": -0.02, "F161": -0.84, "H162": 0.08}, "gap_eV": {"r²SCAN+rVV10": 2.84, "HSE06-D3(BJ)": 3.78}, "dipole_e_Å": -0.02}, {"state": "the path's end", "is": "a minimum", "energy_eV": -2.01, "lengths_Å": {"Si85–F161": 1.62, "C157–H162": 1.09, "F161–H162": 2.61, "Si85–C157": 4.33}, "bonded_neighbours_Å": {"Si85": "F161 1.62, N99 1.70, N94 1.71, N79 1.71", "C157": "H160 1.09, H158 1.09, H159 1.09, H162 1.09", "F161": "Si85 1.62", "H162": "C157 1.09"}, "bader_charges_e": {"Si85": 3.14, "C157": 0.08, "F161": -0.87, "H162": -0.05}, "gap_eV": {"r²SCAN+rVV10": 3.9, "HSE06-D3(BJ)": 4.34}, "dipole_e_Å": 0.51}, {"state": "the surface after the step", "is": "a minimum", "lengths_Å": {"Si85–F161": 1.62}, "stiff_vibrations_per_cm": [3371], "bonded_neighbours_Å": {"Si85": "F161 1.62, N99 1.70, N94 1.71, N79 1.71", "F161": "Si85 1.62"}, "bader_charges_e": {"Si85": 3.14, "F161": -0.87}, "gap_eV": {"r²SCAN+rVV10": 3.91, "HSE06-D3(BJ)": 4.37}, "band_edges_from_the_vacuum_eV": {"r²SCAN+rVV10": {"highest_filled": -4.52, "lowest_empty": -0.61}, "HSE06-D3(BJ)": {"highest_filled": -5.14, "lowest_empty": -0.77}}, "dipole_e_Å": 0.52}, {"state": "the leaving gas", "is": "a molecule of CH₄", "lengths_Å": {"C157–H162": 1.09}, "bonded_neighbours_Å": {"C157": "H158 1.09, H159 1.09, H160 1.09, H162 1.09", "H162": "C157 1.09"}, "bader_charges_e": {"C157": 0.05, "H162": 0.0}, "homo_lumo_gap_eV": {"r²SCAN+rVV10": 9.68, "HSE06-D3(BJ)": 10.15}}]}, "structures": {"about": "Positions in Å of the reacting groups and the atoms that hold them, with the vacuum along +z. The minima and saddles are r²SCAN+rVV10's. The slab is periodic in its plane, so two bonded atoms may be printed a cell apart.", "the path's start": "N79 1.95 1.37 11.56; Si85 1.53 2.20 13.02; N94 2.20 3.79 13.17; N99 -0.17 2.43 12.94; C157 1.86 1.29 14.64; H158 1.18 0.43 14.67; H159 2.89 0.95 14.78; H160 1.61 1.99 15.45; F161 2.26 -1.23 16.48; H162 2.12 -0.55 15.86", "saddle 1": "N79 1.96 1.38 11.55; Si85 1.52 2.28 12.92; N94 2.20 3.80 13.21; N99 -0.16 2.43 12.93; C157 1.53 1.30 14.89; H158 0.77 0.59 14.60; H159 1.99 0.92 15.81; H160 1.14 2.28 15.17; F161 3.94 0.35 14.62; H162 2.63 1.10 14.44", "saddle 2": "N79 1.99 1.39 11.49; Si85 1.52 2.40 12.73; N94 2.21 3.82 13.24; N99 -0.13 2.38 12.95; C157 1.04 1.24 16.12; H158 0.43 0.41 15.75; H159 1.18 1.13 17.20; H160 0.52 2.18 15.92; F161 3.74 0.46 14.57; H162 2.01 1.20 15.63", "the path's end": "N79 1.98 1.40 11.54; Si85 1.54 2.25 12.96; N94 2.19 3.81 13.18; N99 -0.15 2.40 12.95; C157 -0.22 2.62 16.90; H158 -0.56 1.73 17.43; H159 0.17 3.34 17.62; H160 -1.05 3.06 16.34; F161 2.03 1.41 14.25; H162 0.57 2.33 16.20"}, "notes_on_the_results": {"doubts": ["The path's start lies 0.46 eV above the adsorbed complex. No path up to it was converged, so a higher saddle may lie there."]}, "run_times": ["relaxations with the learned potential PET-MAD and D3(BJ) (160 atoms): 130 s on 8 vCPUs (AMD EPYC).", "search for the step's paths with the learned potential PET-MAD and D3(BJ) (162 atoms): 5,464 s on 16 vCPUs (Intel Xeon).", "starts for a second search with the learned potential PET-MAD and D3(BJ) (162 atoms): 539 s on 8 vCPUs (AMD EPYC).", "searches for saddles and their ends with a learned potential, and not DFT (162 atoms): 109 s on one shared H100.", "single points on a second search's paths with the learned potential PET-MAD and D3(BJ) (162 atoms): 140 s on 4 vCPUs (AMD EPYC).", "search for the lowest product with the learned potential PET-MAD and D3(BJ) (162 atoms): 271 s on 16 vCPUs (AMD EPYC).", "first guesses at the step's saddles with the learned potential PET-MAD and D3(BJ) (162 atoms): 576 s on 16 vCPUs (AMD EPYC).", "relaxations with a learned potential, and not DFT (157 atoms): 19 s on one shared H100.", "checks of the proposed structures with the learned potential PET-MAD and D3(BJ) (162 atoms): 39 s on 8 vCPUs (AMD EPYC).", "search for adsorbed complexes with the learned potential PET-MAD and D3(BJ) (162 atoms): 897 s on 16 vCPUs (AMD EPYC).", "single points of a molecule or a capped cluster in HSE06-D3(BJ), ωB97M-V, r²SCAN+rVV10, in a triple-zeta basis, in PySCF, 8 runs (2 to 16 atoms): 10 to 127 s each on 8 vCPUs (AMD EPYC).", "CCSD(T) of a molecule or a capped cluster in a triple-zeta basis, with MP2 in a quadruple-zeta one, in PySCF, 8 runs (2 to 16 atoms): 8 to 257 s each on 8 vCPUs (AMD EPYC)."]}